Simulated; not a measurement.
{"formula": "La2CrN3", "space_group": "Immm", "property": "relaxed structure and formation energy", "method": {"name": "r²SCAN", "program": "dft", "known_error": "On magnetic metals in our tests, it missed measured formation enthalpies by 0.08 eV per atom and volumes by 2% on average. Its competing phases and elements may have used any of our builds. Put on one zero, their energies agreed within 0.13 meV per atom in nine of ten, but about one magnetic run in fifty ended in another state."}, "notes": ["A learned potential took the relaxation's first steps, and DFT finished it. No distortion of lower symmetry was looked for, except any that an order of spins or orbitals brings, so the crystal may be unstable against one.", "The hull is built from a list of measured and predicted phases of these elements, in the same method. Most of those were relaxed by a learned potential and then loosely by DFT, which in a few left the potential's cell as it was.", "In our tests the cohesive energies of 22 transition metals missed by 0.4 eV per atom on average, and a compound carries its elements' errors in proportion.", "The states at the Fermi level are averaged over about 0.1 eV.", "A label such as N1 counts that element's sites, in the structure's order.", "r²SCAN can give a metal moments that are too large, or that the real one lacks, and can choose the wrong order."], "values": {"formation_energy_eV_per_atom": -1.265, "energy_above_hull_meV_per_atom": 43, "cohesive_energy_eV_per_atom": 5.55, "band_gap_eV": 0.0, "states_at_fermi_level_per_eV_per_atom": 0.22, "unenhanced_sommerfeld_coefficient_mJ_per_K2_per_mol_of_atoms": 0.52, "density_g_per_cm3": 6.73, "volume_Å3_per_atom": 15.3, "magnetic_order": "antiferromagnetic", "kind_of_order_is_decided_in_this_method": true, "net_moment_μB_per_formula_unit": 0.0, "dimensions_of_bonding": 3, "is_polar": false, "nearest_neighbours_Å": {"Cr–N": 1.91, "La–N": 2.49}, "neighbours": {"La": "7 N (1 at 2.49, 4 at 2.64 and 2 at 2.70 Å), 4 Cr at 3.31 Å and 8 La (2 at 3.66, 4 at 3.71 and 2 at 3.81 Å)", "Cr": "4 N (2 at 1.91 and 2 at 2.11 Å) and 8 La at 3.31 Å", "N1": "2 Cr at 1.91 Å (180° apart) and 4 La at 2.70 Å", "N2": "1 Cr at 2.11 Å and 5 La (1 at 2.49 and 4 at 2.64 Å)"}, "shortest_distances_of_other_pairs_Å": {"Cr–Cr": 3.66}, "lowest_mixture_of_other_formulas": [{"formula": "LaN", "space_group": "I4mm", "share_of_atoms": 0.667, "formation_energy_eV_per_atom": -1.531, "structure_is_from": "our own calculations"}, {"formula": "CrN", "space_group": "Fm-3m", "share_of_atoms": 0.333, "formation_energy_eV_per_atom": -0.862, "structure_is_from": "the Materials Project"}], "energy_above_that_mixture_meV_per_atom": 43}, "structure": {"cell": {"a": 3.661, "b": 3.81, "c": 13.162}, "sites": [["La", "4i", 0, 0, 0.349], ["Cr", "2a", 0, 0, 0], ["N", "2d", 0.5, 0, 0.5], ["N", "4i", 0, 0, 0.16]], "relaxed_in": "r²SCAN", "before_relaxation": {"source": "a guess, made by putting other elements into another crystal's structure, and relaxing or resizing it with learned potentials", "space_group": "Immm", "cell": {"a": 3.638, "b": 3.816, "c": 13.009}, "sites": [["La", "4i", 0, 0, 0.3511], ["Cr", "2a", 0, 0, 0], ["N", "2d", 0.5, 0, 0.5], ["N", "4i", 0, 0, 0.1589]]}}, "notes_on_the_results": {"notes": ["Through its 7 N, La shares faces with 2 La, edges with 7 La and 4 Cr, and corners with 6 La and 1 Cr. Through its 4 N, Cr shares edges with 8 La, and corners with 2 La and 2 Cr (Cr–N–Cr 180°).", "The formation energy is relative to double hcp La, antiferromagnetic bcc Cr and N₂ molecules.", "Another structure of this formula, one from Alexandria in space group Cmce, lies 23 meV per atom below the crystal. That structure has a formation energy of −1.288 eV per atom and 15.6 Å³ per atom, and is listed with 24 atoms in its primitive cell. On its own mesh of k-points, that structure's gap is zero in r²SCAN (a full calculation may find another magnetic order, and a gap that differs by about 1 eV).", "The LaN in the mixture lies 12 meV per atom below a measured form, which is in space group Fm-3m (COD 1537959).", "The relaxed crystal is itself among the listed phases, one built by analogy with a form of Ce₂CrN₃.", "Its electrons could fill whole bands, but these overlap the next by at least 1.00 eV."]}, "run_times": {"relaxation_and_ground_state": ["The learned potential PET-OMat, first guess at the structure, which DFT may not use (6 atoms): 14 s on 4 vCPUs (AMD EPYC).", "r²SCAN single point, 7 runs: from 6 s (6 atoms, 336 k-points, light settings) to 18 s (12 atoms, 168 k-points, spin-polarised, light settings) on 4 vCPUs, summing to 79 s.", "r²SCAN single point, 5 runs (spin-polarised): from 8 s (6 atoms, 1,125 k-points) to 18 s (12 atoms, 525 k-points) on 16 vCPUs, summing to 63 s.", "r²SCAN relaxation, 3 runs (spin-polarised): from 12 s (12 atoms, 225 k-points, 6 steps) to 28 s (12 atoms, 108 k-points, 7 steps) on 16 vCPUs, summing to 57 s.", "r²SCAN relaxation (6 atoms, 392 k-points, 7 steps): 16 s on 4 vCPUs (AMD EPYC).", "r²SCAN single point with band energies (12 atoms, 525 k-points, bands at 333 k-points, spin-polarised): 16 s on 16 vCPUs (AMD EPYC).", "Together these used 44 vCPU-minutes."]}}